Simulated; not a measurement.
{"title": "Ag dissolved in TiSi₂", "series": ["Ag in silicides, between the sites", "Ag in silicides, on a metal's site", "Ag in silicides, on a non-metal's site", "Guests in TiSi₂, between the sites", "Guests in TiSi₂, on the Si site", "Guests in TiSi₂, on the Ti site"], "method": "Plane-wave PAW DFT in our DFT code, in a neutral periodic cell of the ideal crystal, of fixed size, at 0 K, with no zero-point energy or spin–orbit coupling. The learned potential PET-OMat-S 1.0 proposed starting structures, and gives none of the values. r²SCAN relaxed them with quicker settings: a 2×2×2 k-mesh, a smearing of 0.2 eV, coarser grids, larger cores for a host's late metals, and plane waves that fade out around 390 eV. r²SCAN's energies are single points at those structures, on a 6×6×5 mesh (interpolated from a coarser one) with that cutoff at 450 eV and a search for lower electronic and magnetic states, and are extrapolated from a smearing of 0.1 eV to none. PBEsol, RPBE and optB86b-vdW gave single points on the coarse mesh, with spin only where r²SCAN has moments and with those structures stretched to each one's own lattice, and take r²SCAN's correction for the mesh.", "definitions": "A solution energy is that of putting one guest atom in the crystal, and is positive where that costs energy. The guest comes from face-centred cubic Ag. A removed host atom goes to a reservoir at either of two limits. Each is where the host meets that pure element (hexagonal close-packed Ti; diamond-cubic Si) or, if that comes first, where the other element's vacancies cost nothing. Each method has its own limits, which are named as in r²SCAN. These are outer bounds, which ignore antisites, the host's other compounds and any that the guest would form. A relaxation volume is by how much the defect would swell the crystal at a fixed shape (which the bulk modulus also assumes), from the cell's pressure. The strain energy is roughly what that swelling would take off the solution energy, and hasn't been taken off. A route's highest saddle includes the making of any vacancy, and so is its activation energy in equilibrium, along its easiest direction. Routes and sites that aren't listed aren't compared, and may be lower.", "known_errors": "These solution energies haven't been checked against measurements. Interstitials' barriers in compounds haven't been checked against measurements. In compounds, activation energies were on average 51% off the measured ones, and 9 of 10 were too high. That misses our mark for the values. In tests, a final mesh 1.6 times as dense moved 9 solution energies by 0.03 eV on average (0.9% of their size, and 0.06 eV at most). Cells of twice the size moved 15 solution energies by 0.05 eV on average (1.4% of their size, and 0.19 eV at most). VASP in our DFT code's place moved 9 solution energies by 0.01 eV on average (0.3% of their size, and 0.03 eV at most).", "doubts": ["Some of these results are doubtful; see the notes after them."], "host": {"name": "TiSi₂", "structure": "the C54 phase", "space_group": "Fddd (70)", "r²SCAN lattice constants, Å": [4.779, 8.227, 8.523], "r²SCAN bulk modulus, GPa": 151, "supercell": "96 sites, at least 11.85 Å from their images", "formation energy, eV per atom": {"r²SCAN": -0.53, "PBEsol": -0.67, "RPBE": -0.52, "optB86b-vdW": -0.55}, "r²SCAN mean Bader charges, e": {"Ti": 1.25, "Si": -0.62}, "r²SCAN chemical potentials, in eV from the pure elements'": {"Ti-rich": {"Ti": 0.0, "Si": -0.79}, "Si-rich": {"Ti": -1.59, "Si": 0.0}}}, "sites": {"on the Ti site": {"solution energy, eV": {"against pure Ti": {"r²SCAN": 3.72, "PBEsol": 3.42, "RPBE": 3.4, "optB86b-vdW": 3.41}, "Ti-rich": {"r²SCAN": 3.72, "PBEsol": 3.42, "RPBE": 3.4, "optB86b-vdW": 3.41}, "Si-rich": {"r²SCAN": 2.13, "PBEsol": 1.41, "RPBE": 1.86, "optB86b-vdW": 1.76}}, "agreement": "r²SCAN, PBEsol, RPBE and optB86b-vdW put its value against pure Ti from 3.40 to 3.72 eV, a spread of 9% of r²SCAN's value.", "in r²SCAN": {"guest's nearest atoms' distances, Å": {"Si": [2.63, 2.63, 2.64, 2.64, 2.89, 2.89, 2.89, 2.89, 2.95, 2.95], "Ti": [3.2, 3.2, 3.2, 3.2]}, "guest's Bader charge, e": -0.29, "guest's Bader volume, Å³": 17.0, "guest's moment, μB": 0.0, "relaxation volume, Å³": 4.6, "those distances in the perfect crystal, Å": {"Si": [2.55, 2.55, 2.55, 2.55, 2.74, 2.74, 2.74, 2.74, 2.78, 2.78], "Ti": [3.19, 3.19, 3.19, 3.19]}, "guest's distance from the site, Å": 0.0, "largest move of a host atom, Å": 0.18, "strain energy of the fixed cell, eV": 0.01, "atoms around the guest (x y z from it, Å)": "Si -1.23 -0.81 -2.18; Si 1.23 0.81 -2.18; Si 1.23 -0.81 2.18; Si -1.23 0.81 2.18; Si 2.51 -1.43 -0.04; Si -2.51 1.43 -0.04; Si -2.51 -1.43 0.04; Si 2.51 1.43 0.04; Si 0.00 -2.95 0.00; Si 0.00 2.95 0.00; Ti 1.18 -2.07 -2.13; Ti -1.18 2.08 -2.13; Ti -1.18 -2.07 2.14; Ti 1.18 2.08 2.14"}}, "on the Si site": {"solution energy, eV": {"against pure Si": {"r²SCAN": 2.4, "PBEsol": 2.46, "RPBE": 2.24, "optB86b-vdW": 2.23}, "Ti-rich": {"r²SCAN": 1.6, "PBEsol": 1.45, "RPBE": 1.47, "optB86b-vdW": 1.41}, "Si-rich": {"r²SCAN": 2.4, "PBEsol": 2.46, "RPBE": 2.24, "optB86b-vdW": 2.23}}, "agreement": "r²SCAN, PBEsol, RPBE and optB86b-vdW put its value against pure Si from 2.23 to 2.46 eV, a spread of 10% of r²SCAN's value.", "in r²SCAN": {"guest's nearest atoms' distances, Å": {"Si": [2.59, 2.59, 2.67, 2.76, 2.76, 3.13, 3.13, 3.19, 3.19], "Ti": [2.66, 2.66, 2.78, 2.78, 2.86]}, "guest's Bader charge, e": -0.58, "guest's Bader volume, Å³": 16.7, "guest's moment, μB": 0.0, "relaxation volume, Å³": 8.6, "those distances in the perfect crystal, Å": {"Si": [2.52, 2.52, 2.67, 2.79, 2.79, 3.19, 3.19, 3.19, 3.19], "Ti": [2.55, 2.55, 2.74, 2.74, 2.78]}, "guest's distance from the site, Å": 0.02, "largest move of a host atom, Å": 0.11, "strain energy of the fixed cell, eV": 0.03, "atoms around the guest (x y z from it, Å)": "Si 1.23 0.61 -2.19; Si -1.23 0.61 2.19; Ti -1.23 -0.77 -2.23; Ti 1.23 -0.77 2.23; Si 0.00 2.67 0.00; Si 2.35 -1.44 0.01; Si -2.35 -1.44 0.00; Ti 2.43 1.34 0.00; Ti -2.43 1.34 0.01; Ti 0.00 -2.86 0.00; Si -1.17 1.99 -2.12; Si 1.17 1.99 2.12; Si 1.18 -2.07 -2.12; Si -1.18 -2.07 2.12"}}, "added, as an interstitial": {"solution energy, eV": {"r²SCAN": 4.23, "PBEsol": 4.27, "RPBE": 4.17, "optB86b-vdW": 4.09}, "agreement": "r²SCAN, PBEsol, RPBE and optB86b-vdW put it from 4.09 to 4.27 eV, a spread of 4% of r²SCAN's value.", "in r²SCAN": {"form": "The guest lies off the sites, 1.56 Å from the nearest. Empty or shared sites: Si (1.6 Å from the guest), Si (1.6 Å from the guest). An atom of Si (2.3 Å from the guest) lies off the sites, 2.27 Å from an atom of Si. An atom of Si (2.3 Å from the guest) lies off the sites, 2.27 Å from an atom of Si.", "guest's nearest atoms' distances, Å": {"Si": [2.28, 2.28, 2.33, 2.33], "Ti": [2.65, 2.65, 2.82, 2.82, 2.89]}, "guest's Bader charge, e": -1.39, "guest's Bader volume, Å³": 18.6, "guest's moment, μB": 0.0, "relaxation volume, Å³": 28.2, "atoms around the guest (x y z from it, Å)": "Si 1.91 0.38 1.18; Si -1.91 -0.37 1.18; Si 0.18 -1.65 -1.63; Si -0.17 1.66 -1.63; Ti -1.28 2.21 0.71; Ti 1.29 -2.21 0.71; Ti -2.43 0.02 -1.43; Ti 2.43 -0.02 -1.43; Ti 0.00 0.00 2.89", "strain energy of the fixed cell, eV": 0.28}}}, "compared": {"Ti-rich": {"lowest of these sites": {"r²SCAN": "Si site", "PBEsol": "Si site", "RPBE": "Si site", "optB86b-vdW": "Si site"}, "each route's highest saddle over the guest on its lowest site, eV": {"as an interstitial": {"r²SCAN": 3.19, "PBEsol": 3.33, "RPBE": 3.15, "optB86b-vdW": 3.18}, "by Ti vacancies": {"r²SCAN": 10.05, "PBEsol": 9.92, "RPBE": 9.25, "optB86b-vdW": 9.6}, "by Si vacancies": {"r²SCAN": 2.07, "PBEsol": 2.41, "RPBE": 2.0, "optB86b-vdW": 2.12}}, "lowest of these routes": {"r²SCAN": "by Si vacancies", "PBEsol": "by Si vacancies", "RPBE": "by Si vacancies", "optB86b-vdW": "by Si vacancies"}}, "Si-rich": {"lowest of these sites": {"r²SCAN": "Ti site", "PBEsol": "Ti site", "RPBE": "Ti site", "optB86b-vdW": "Ti site"}, "each route's highest saddle over the guest on its lowest site, eV": {"as an interstitial": {"r²SCAN": 2.66, "PBEsol": 3.37, "RPBE": 2.77, "optB86b-vdW": 2.83}, "by Ti vacancies": {"r²SCAN": 6.35, "PBEsol": 5.94, "RPBE": 5.77, "optB86b-vdW": 5.94}, "by Si vacancies": {"r²SCAN": 3.12, "PBEsol": 4.45, "RPBE": 3.16, "optB86b-vdW": 3.42}}, "lowest of these routes": {"r²SCAN": "as an interstitial", "PBEsol": "as an interstitial", "RPBE": "as an interstitial", "optB86b-vdW": "as an interstitial"}}}, "notes_on_the_results": {"doubts": ["The route by Ti vacancies has doubts, which its own record lists."]}, "run_times": ["r²SCAN relaxation of the perfect supercell, in our DFT code (96 atoms): 31 s on 16 vCPUs (AMD EPYC).", "r²SCAN single points at the full cutoff, on the fine mesh with a search for lower electronic states, and on the coarse mesh, in our DFT code, 6 runs (96 to 97 atoms): 315 to 770 s each on 16 vCPUs (AMD EPYC).", "single points in PBEsol, RPBE, optB86b-vdW, in our DFT code, 4 runs (96 to 97 atoms): 58 to 319 s each on 8 vCPUs (AMD EPYC).", "relaxations of a reference crystal or molecule in each functional, in our DFT code, 8 runs (2 to 8 atoms): 5 to 98 s each on 8 vCPUs (AMD EPYC).", "a search for single sites' forms with the learned potential PET-OMat-S 1.0, which only proposes structures, 2 runs (96 atoms): 37 to 44 s each on 4 vCPUs (AMD EPYC, Intel Xeon).", "r²SCAN relaxations of one site, in our DFT code, 2 runs (96 atoms): 52 to 53 s each on 8 vCPUs (AMD EPYC).", "a search for forms and paths with the learned potential PET-OMat-S 1.0, which only proposes structures (97 atoms): 729 s on 8 vCPUs (Intel Xeon).", "a stretch of the search for the lowest path, which is many r²SCAN relaxations and elastic bands, in our DFT code, 2 runs (97 atoms): 477 to 2,831 s each on 16 vCPUs (AMD EPYC)."]}